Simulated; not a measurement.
{"series": "XPS lines: Impurities in place of O at interface 1, in a stack of monoclinic HfO₂(010) between TiN(001) electrodes with 7.5 more O per nm², by the element", "what_changes": "the element. The atom with the hole differs too, as each member says", "about": "These values are gathered from the members' own records, and the series may have further members that aren't given here. A pair of members is compared in the methods that have both. The methods disagree on it if two put it in opposite orders, each by more than any stated margin, and it's otherwise too close to tell if one is within that margin. Signs are counted likewise. A percentage is null where the mean size is within the margin. Agreement between methods doesn't show that they're right.", "quantities": [{"quantity": "the change that the defect makes in an atom's Hf 4f binding energy, in eV", "methods_and_checks": ["XPS binding energies by ΔSCF in VASP 6.6.1, with plane waves to 420 eV and PAW potentials, in the meta-GGA r²SCAN, the meta-GGA LAK and the GGA PBEsol, each self-consistent. A binding energy is the total energy with one core electron taken from one atom, less the ground state's, with the atoms held. The valence electrons relax about the hole. The hole is spherical and has no spin, and the other core electrons are frozen, so there are no multiplets, spin–orbit splittings, satellites or widths. The structures were relaxed beforehand in our DFT code's r²SCAN. The runs have the one k-point (¼, ¼, 0), 0.2 eV of Gaussian smearing and no spin. The electron goes to the Fermi level, so the cell stays neutral. The hole's periodic images are removed by this study's own model of a Gaussian charge between grounded plates, with the oxide's calculated optical permittivity. The metal's electrons screen the hole, partly on its own atom, whose gain is counted in the bands within about 1 eV of the Fermi level. Holes are made only in the metal and within about 5.5 Å of it, since in so small a cell a further one and its images can pull the oxide's conduction band down to the Fermi level. The defect has the lowest form that a search found near its site, from starts that were built by rule or proposed by learned potentials. It's named as it was built, and its bonds show what it became. Only a few of the added and near atoms have a hole. Most near ones were picked for a bond to an added atom or for the largest change of their potential in our DFT code, so they aren't typical. The Fermi level sets its charge. Its own images are removed by that model too, with the static permittivity and a charge that is fitted to the far atoms' levels. Each binding energy is calculated as a difference from the same line in a gas. A shift uses no measured value. Against measurements, this study's HSE06 values (r²SCAN's at metals) were off on average by 0.32 eV (28.4%) in 55 shifts of atoms at interfaces or defects (with the right sign in 50 of the 51 of 0.3 eV or more), 0.33 eV (12.1%) in 16 shifts between layers (with the right sign in 16 of the 16 of 0.3 eV or more) and 0.42 eV (42% of a typical shift of 1 eV) in 38 lines counted from another element's or from a metal's Fermi level. Our marks are 25% with nine right signs in ten for each of the first two groups, and 0.5 eV for the third. By those, the first misses. Without GeO₂'s values, whose miss led us to change Ge's PAW file, the first group was 0.29 eV (26.6%) off, and the first misses. 49 more measured values have no calculated one. A measured peak's assignment to a bonding is itself often inferred, and some were measured on another shell, as Ga's and Ge's 3d. As a test of the frozen core, HSE06's shifts between gas molecules were set against all-electron ΔSCF in PySCF: Hf 4f was, on average over 3 shifts, 0.29 eV (21%) too large. Each value is one atom's, in one small model, and atoms of one bonding differ by a few tenths of an eV in a glass. The core is frozen but for the hole."], "members": [{"member": "C in place of O (built at O289), 1.0 Å outside the electrode's outer plane at interface 1: Hf132, 2.5 Å from the defect's centre, with bonds to six O", "note": "With the defect, C305 lies 1.5 Å from the site of O289, on which it was put; 7 bonds beyond the defect's own atoms have formed or broken, so the changes include a rearrangement of the stack.", "r²SCAN": 0.05, "LAK": 0.04, "PBEsol": 0.07}, {"member": "F in place of O (built at O289), 1.6 Å into the monoclinic HfO₂(010) from the electrode's outer plane at interface 1: Hf132, bonded to the added F, with bonds to five O and one F", "r²SCAN": 0.45, "LAK": 0.45, "PBEsol": 0.43}, {"member": "H in place of O (built at O289), 2.0 Å into the monoclinic HfO₂(010) from the electrode's outer plane at interface 1: Hf132, 2.9 Å from the defect's centre, with bonds to six O", "note": "With the defect, H305 lies 1.4 Å from the site of O289, on which it was put; O128 has moved onto the site of O289; 16 bonds beyond the defect's own atoms have formed or broken, so the changes include a rearrangement of the stack.", "r²SCAN": 0.02, "LAK": 0.0, "PBEsol": 0.02}, {"member": "N in place of O (built at O289), 1.5 Å into the monoclinic HfO₂(010) from the electrode's outer plane at interface 1: Hf132, bonded to the added N, with bonds to five O and one N", "note": "With the defect, 7 bonds beyond the defect's own atoms have formed or broken, so the changes include a rearrangement of the stack.", "r²SCAN": -0.2, "LAK": -0.21, "PBEsol": -0.18}], "agreement": {"margin": 0.1, "all methods": {"on_each_member's_sign": {"agree": 2, "disagree": 0, "too_close_to_tell": 2}, "on_each_pair's_order": {"agree": 5, "disagree": 0, "too_close_to_tell": 1}}, "LAK against r²SCAN": {"on_each_member's_sign": {"agree": 2, "disagree": 0, "too_close_to_tell": 2}, "on_each_pair's_order": {"agree": 5, "disagree": 0, "too_close_to_tell": 1}, "mean_difference": -0.01, "mean_absolute_difference_as_percent_of_the_mean_size": 5.6, "mean_absolute_difference_in_changes_between_members_as_percent_of_their_mean_size": 3.0}, "PBEsol against r²SCAN": {"on_each_member's_sign": {"agree": 2, "disagree": 0, "too_close_to_tell": 2}, "on_each_pair's_order": {"agree": 5, "disagree": 0, "too_close_to_tell": 1}, "mean_difference": 0.005, "mean_absolute_difference_as_percent_of_the_mean_size": 8.3, "mean_absolute_difference_in_changes_between_members_as_percent_of_their_mean_size": 7.1}}}, {"quantity": "the change that the defect makes in an atom's Ti 2p binding energy, in eV", "methods_and_checks": ["XPS binding energies by ΔSCF in VASP 6.6.1, with plane waves to 420 eV and PAW potentials, in the meta-GGA r²SCAN, the meta-GGA LAK and the GGA PBEsol, each self-consistent. A binding energy is the total energy with one core electron taken from one atom, less the ground state's, with the atoms held. The valence electrons relax about the hole. The hole is spherical and has no spin, and the other core electrons are frozen, so there are no multiplets, spin–orbit splittings, satellites or widths. The structures were relaxed beforehand in our DFT code's r²SCAN. The runs have the one k-point (¼, ¼, 0), 0.2 eV of Gaussian smearing and no spin. The electron goes to the Fermi level, so the cell stays neutral. The hole's periodic images are removed by this study's own model of a Gaussian charge between grounded plates, with the oxide's calculated optical permittivity. The metal's electrons screen the hole, partly on its own atom, whose gain is counted in the bands within about 1 eV of the Fermi level. Holes are made only in the metal and within about 5.5 Å of it, since in so small a cell a further one and its images can pull the oxide's conduction band down to the Fermi level. The defect has the lowest form that a search found near its site, from starts that were built by rule or proposed by learned potentials. It's named as it was built, and its bonds show what it became. Only a few of the added and near atoms have a hole. Most near ones were picked for a bond to an added atom or for the largest change of their potential in our DFT code, so they aren't typical. The Fermi level sets its charge. Its own images are removed by that model too, with the static permittivity and a charge that is fitted to the far atoms' levels. Each binding energy is calculated as a difference from the same line in a gas, and put on an absolute scale by the measured Ti 2p₃/₂ at 465.4 eV in TiCl₄ (as given in Kahk, Faraday Discuss., 236, 364, 2022). A shift uses no measured value. Against measurements, this study's HSE06 values (r²SCAN's at metals) were off on average by 0.32 eV (28.4%) in 55 shifts of atoms at interfaces or defects (with the right sign in 50 of the 51 of 0.3 eV or more), 0.33 eV (12.1%) in 16 shifts between layers (with the right sign in 16 of the 16 of 0.3 eV or more) and 0.42 eV (42% of a typical shift of 1 eV) in 38 lines counted from another element's or from a metal's Fermi level. Our marks are 25% with nine right signs in ten for each of the first two groups, and 0.5 eV for the third. By those, the first misses. Without GeO₂'s values, whose miss led us to change Ge's PAW file, the first group was 0.29 eV (26.6%) off, and the first misses. 49 more measured values have no calculated one. A measured peak's assignment to a bonding is itself often inferred, and some were measured on another shell, as Ga's and Ge's 3d. As a test of the frozen core, HSE06's shifts between gas molecules were set against all-electron ΔSCF in PySCF: Ti 2p was, in one shift, 0.29 eV (7%) too large. Each value is one atom's, in one small model, and atoms of one bonding differ by a few tenths of an eV in a glass. The core is frozen but for the hole."], "members": [{"member": "C in place of O (built at O289), 1.0 Å outside the electrode's outer plane at interface 1: Ti115, bonded to the added C, with bonds to four N and one C", "note": "With the defect, C305 lies 1.5 Å from the site of O289, on which it was put; 7 bonds beyond the defect's own atoms have formed or broken, so the changes include a rearrangement of the stack.", "r²SCAN": -0.45, "LAK": -0.45, "PBEsol": -0.41}, {"member": "F in place of O (built at O289), 1.6 Å into the monoclinic HfO₂(010) from the electrode's outer plane at interface 1: Ti115, bonded to the added F, with bonds to five N and one F", "r²SCAN": -0.26, "LAK": -0.27, "PBEsol": -0.21}, {"member": "H in place of O (built at O289), 2.0 Å into the monoclinic HfO₂(010) from the electrode's outer plane at interface 1: Ti115, 2.7 Å from the defect's centre, with bonds to five N and one O", "note": "With the defect, H305 lies 1.4 Å from the site of O289, on which it was put; O128 has moved onto the site of O289; 16 bonds beyond the defect's own atoms have formed or broken, so the changes include a rearrangement of the stack.", "r²SCAN": 0.01, "LAK": 0.0, "PBEsol": 0.03}, {"member": "N in place of O (built at O289), 1.5 Å into the monoclinic HfO₂(010) from the electrode's outer plane at interface 1: Ti115, bonded to the added N, with bonds to six N", "note": "With the defect, 7 bonds beyond the defect's own atoms have formed or broken, so the changes include a rearrangement of the stack.", "r²SCAN": -0.63, "LAK": -0.65, "PBEsol": -0.57}], "agreement": {"margin": 0.1, "all methods": {"on_each_member's_sign": {"agree": 3, "disagree": 0, "too_close_to_tell": 1}, "on_each_pair's_order": {"agree": 6, "disagree": 0}}, "LAK against r²SCAN": {"on_each_member's_sign": {"agree": 3, "disagree": 0, "too_close_to_tell": 1}, "on_each_pair's_order": {"agree": 6, "disagree": 0}, "mean_difference": -0.01, "mean_absolute_difference_as_percent_of_the_mean_size": 3.0, "mean_absolute_difference_in_changes_between_members_as_percent_of_their_mean_size": 2.8}, "PBEsol against r²SCAN": {"on_each_member's_sign": {"agree": 3, "disagree": 0, "too_close_to_tell": 1}, "on_each_pair's_order": {"agree": 6, "disagree": 0}, "mean_difference": 0.0425, "mean_absolute_difference_as_percent_of_the_mean_size": 12.6, "mean_absolute_difference_in_changes_between_members_as_percent_of_their_mean_size": 6.2}}}, {"quantity": "the change that the defect makes in an atom's O 1s binding energy, in eV", "methods_and_checks": ["XPS binding energies by ΔSCF in VASP 6.6.1, with plane waves to 420 eV and PAW potentials, in the meta-GGA r²SCAN, the meta-GGA LAK and the GGA PBEsol, each self-consistent. A binding energy is the total energy with one core electron taken from one atom, less the ground state's, with the atoms held. The valence electrons relax about the hole. The hole is spherical and has no spin, and the other core electrons are frozen, so there are no multiplets, spin–orbit splittings, satellites or widths. The structures were relaxed beforehand in our DFT code's r²SCAN. The runs have the one k-point (¼, ¼, 0), 0.2 eV of Gaussian smearing and no spin. The electron goes to the Fermi level, so the cell stays neutral. The hole's periodic images are removed by this study's own model of a Gaussian charge between grounded plates, with the oxide's calculated optical permittivity. The metal's electrons screen the hole, partly on its own atom, whose gain is counted in the bands within about 1 eV of the Fermi level. Holes are made only in the metal and within about 5.5 Å of it, since in so small a cell a further one and its images can pull the oxide's conduction band down to the Fermi level. The defect has the lowest form that a search found near its site, from starts that were built by rule or proposed by learned potentials. It's named as it was built, and its bonds show what it became. Only a few of the added and near atoms have a hole. Most near ones were picked for a bond to an added atom or for the largest change of their potential in our DFT code, so they aren't typical. The Fermi level sets its charge. Its own images are removed by that model too, with the static permittivity and a charge that is fitted to the far atoms' levels. Each binding energy is calculated as a difference from the same line in a gas, and put on an absolute scale by the measured O 1s at 539.9 eV in H₂O (as given in Huang, J. Chem. Theory Comput., 20, 7990, 2024). A shift uses no measured value. Against measurements, this study's HSE06 values (r²SCAN's at metals) were off on average by 0.32 eV (28.4%) in 55 shifts of atoms at interfaces or defects (with the right sign in 50 of the 51 of 0.3 eV or more), 0.33 eV (12.1%) in 16 shifts between layers (with the right sign in 16 of the 16 of 0.3 eV or more) and 0.42 eV (42% of a typical shift of 1 eV) in 38 lines counted from another element's or from a metal's Fermi level. Our marks are 25% with nine right signs in ten for each of the first two groups, and 0.5 eV for the third. By those, the first misses. Without GeO₂'s values, whose miss led us to change Ge's PAW file, the first group was 0.29 eV (26.6%) off, and the first misses. 49 more measured values have no calculated one. A measured peak's assignment to a bonding is itself often inferred, and some were measured on another shell, as Ga's and Ge's 3d. Of the shifts in the first two groups, O's 12 were 0.50 eV (32.1%) off. As a test of the frozen core, HSE06's shifts between gas molecules were set against all-electron ΔSCF in PySCF: O 1s was, on average over 15 shifts, 0.02 eV (1%) off. Each value is one atom's, in one small model, and atoms of one bonding differ by a few tenths of an eV in a glass. The core is frozen but for the hole."], "members": [{"member": "F in place of O (built at O289), 1.6 Å into the monoclinic HfO₂(010) from the electrode's outer plane at interface 1: O140, 2.5 Å from the defect's centre, with bonds to three Hf", "r²SCAN": 0.22, "LAK": 0.24, "PBEsol": 0.19}, {"member": "H in place of O (built at O289), 2.0 Å into the monoclinic HfO₂(010) from the electrode's outer plane at interface 1: O293, bonded to the added H, with bonds to two Hf, one H and one Ti", "note": "With the defect, H305 lies 1.4 Å from the site of O289, on which it was put; O128 has moved onto the site of O289; 16 bonds beyond the defect's own atoms have formed or broken, so the changes include a rearrangement of the stack.", "r²SCAN": 1.47, "LAK": 1.57, "PBEsol": 1.34}, {"member": "N in place of O (built at O289), 1.5 Å into the monoclinic HfO₂(010) from the electrode's outer plane at interface 1: O128, 2.9 Å from the defect's centre, with bonds to two Ti and one Hf", "note": "With the defect, 7 bonds beyond the defect's own atoms have formed or broken, so the changes include a rearrangement of the stack.", "r²SCAN": -0.69, "LAK": -0.71, "PBEsol": -0.65}], "agreement": {"margin": 0.1, "all methods": {"on_each_member's_sign": {"agree": 3, "disagree": 0}, "on_each_pair's_order": {"agree": 3, "disagree": 0}}, "LAK against r²SCAN": {"on_each_member's_sign": {"agree": 3, "disagree": 0}, "on_each_pair's_order": {"agree": 3, "disagree": 0}, "mean_difference": 0.0333, "mean_absolute_difference_as_percent_of_the_mean_size": 5.9, "mean_absolute_difference_in_changes_between_members_as_percent_of_their_mean_size": 5.6}, "PBEsol against r²SCAN": {"on_each_member's_sign": {"agree": 3, "disagree": 0}, "on_each_pair's_order": {"agree": 3, "disagree": 0}, "mean_difference": -0.04, "mean_absolute_difference_as_percent_of_the_mean_size": 8.4, "mean_absolute_difference_in_changes_between_members_as_percent_of_their_mean_size": 7.9}}}]}